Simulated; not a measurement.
{"formula": "Sr2MgSb2", "space_group": "Cmc2_1", "property": "Seebeck coefficient against doping and temperature", "of": {"carriers": "holes"}, "method": {"name": "Boltzmann equation at a constant relaxation time, on HSE06's bands with spin–orbit coupling, as our own script fitted them to its levels and r²SCAN's", "program": "The DFT code and BoltzTraP2 26.3.1", "known_error": "In our only tests with gaps over 1 eV in r²SCAN, on three oxides and TiCoSb, whose gaps reach 2.2 eV, it fell short of all 14 measured coefficients, typically by a third. Our checks add no k-points between the lines that a note describes, so a value can occasionally be off by several times what they show, above all where many bands cross near an edge, as in a supercell."}, "notes": ["Each mass is that of one parabolic band with as many holes and the same conductivity or Seebeck coefficient.", "The values without an axis are for grains of all orientations side by side.", "While one sign of carrier conducts, the coefficient depends on how the relaxation time changes with energy, and not on its length. The second set of values has scattering in proportion to the density of states, which in doped crystals missed measurements by more, nearly always falling short, and sometimes had the wrong sign.", "The highest power factor is sought among the dopings of 10¹⁷ to 10²¹ per cm³ that give the coefficient the carriers' own sign, and leave the Fermi level within 0.5 eV of the gap.", "Doping only moves the Fermi level in the static crystal's bands, which is crude at 10²¹ per cm³. Phonon drag and polarons are left out, and whether the crystal can be so doped or so heated isn't calculated.", "The remaining notes are on the crystal's structure and ground state.", "Without spin–orbit coupling, a narrow gap in r²SCAN+rVV10 of a compound of Sb, Te, Hg or Tl can be too wide as well as too narrow.", "With spin–orbit coupling a gap in r²SCAN+rVV10 is usually too narrow, so it needn't be nearer the real one than the gap without."], "values": {"net_doping_per_cm3": [1e+18, 1e+19, 1e+20, 1e+21], "seebeck_coefficient_microvolt_per_K": {"300 K": [446, 257, 104, 24], "600 K": [553, 357, 175, 49], "900 K": [608, 414, 224, 74]}, "seebeck_coefficient_with_scattering_by_density_of_states_microvolt_per_K": {"300 K": [369, 184, 60, 2], "600 K": [478, 283, 113, 8], "900 K": [529, 341, 156, 19]}, "seebeck_coefficient_by_axis_microvolt_per_K": {"a": {"300 K": [466, 275, 109, 25], "600 K": [564, 367, 181, 53], "900 K": [612, 422, 231, 82]}, "b": {"300 K": [null, null, 100, 24], "600 K": [546, 350, 166, 48], "900 K": [601, 405, 215, 74]}, "c": {"300 K": [427, 241, 103, 25], "600 K": [548, 353, 177, 46], "900 K": [609, 413, 225, 66]}}, "conductivity_over_relaxation_time_1e18_per_ohm_m_s": {"300 K": [0.052, 0.5, 4.7, 29], "600 K": [0.046, 0.45, 4.3, 28], "900 K": [0.04, 0.4, 3.8, 26]}, "conductivity_over_relaxation_time_by_axis_1e18_per_ohm_m_s": {"a": {"300 K": [0.047, 0.48, 5.0, 34], "600 K": [0.047, 0.47, 4.6, 32], "900 K": [0.044, 0.43, 4.2, 31]}, "b": {"300 K": [null, null, 4.5, 23], "600 K": [0.043, 0.43, 3.9, 23], "900 K": [0.036, 0.36, 3.4, 21]}, "c": {"300 K": [0.058, 0.54, 4.5, 31], "600 K": [0.046, 0.46, 4.2, 29], "900 K": [0.04, 0.4, 3.8, 26]}}, "undoped_seebeck_coefficient_microvolt_per_K": {"600 K": -342, "900 K": -258}, "undoped_seebeck_coefficient_with_scattering_by_density_of_states_microvolt_per_K": {"600 K": -720, "900 K": -527}, "undoped_seebeck_coefficient_by_axis_microvolt_per_K": {"a": {"600 K": -675, "900 K": -480}, "b": {"600 K": null, "900 K": null}, "c": {"600 K": 141, "900 K": 81}}, "undoped_conductivity_over_relaxation_time_1e18_per_ohm_m_s": {"600 K": 4.8e-05, "900 K": 0.0039}, "undoped_conductivity_over_relaxation_time_by_axis_1e18_per_ohm_m_s": {"a": {"600 K": 8.4e-05, "900 K": 0.007}, "b": {"600 K": 2.8e-05, "900 K": 0.0022}, "c": {"600 K": 3e-05, "900 K": 0.0024}}, "undoped_carriers_of_each_sign_per_cm3": {"600 K": 350000000000000.0, "900 K": 3.1e+16}, "fermi_level_below_the_valence_band_top_eV": {"300 K": [-0.06, 0.0, 0.1, 0.36], "600 K": [-0.2, -0.07, 0.07, 0.35], "900 K": [-0.35, -0.17, 0.02, 0.33]}, "conductivity_mass_in_electron_masses": {"300 K": [0.55, 0.56, 0.6, 0.96], "600 K": [0.62, 0.62, 0.66, 1.0], "900 K": [0.7, 0.71, 0.74, 1.1]}, "seebeck_mass_in_electron_masses": {"300 K": [0.69, 0.72, 0.81, 0.81], "600 K": [0.79, 0.8, 0.83, 0.83], "900 K": [0.83, 0.83, 0.85, 0.85]}, "highest_power_factor_over_relaxation_time_1e10_W_per_m_K2_s": {"300 K": 5.2, "600 K": 14, "900 K": 22}, "doping_at_that_power_factor_per_cm3": {"300 K": 7e+19, "600 K": 2e+20, "900 K": 3e+20}, "seebeck_coefficient_at_that_power_factor_microvolt_per_K": {"300 K": 121, "600 K": 141, "900 K": 156}, "gap_of_these_bands_eV": 1.17}, "structure": {"cell": {"a": 4.766, "b": 17.834, "c": 7.938}, "sites": [["Sr", "4a", 0, 0.0293, 0], ["Sr", "4a", 0, 0.2027, 0.3264], ["Mg", "4a", 0, 0.4051, 0.1545], ["Sb", "4a", 0, 0.1713, 0.7423], ["Sb", "4a", 0, 0.4364, 0.7891]], "relaxed_in": "r²SCAN+rVV10", "starting_structure": "a calculated one, made by putting other elements into a structure from the Materials Project or the Crystallography Open Database and relaxing it with the learned potential PET-OMat"}, "ground_state": {"method": "r²SCAN+rVV10", "program": "dft", "energy_above_hull_meV_per_atom": 0, "magnetic_order": "none"}, "notes_on_the_results": {"notes": ["The bands are r²SCAN's, corrected by a fit to HSE06's own levels at 42 k-points. Near the edges the fit misses a point that is left out of it by about 3 meV, on average.", "The bands have a gap of 1.17 eV, against a gap of 1.03 eV in r²SCAN with spin–orbit coupling.", "Within 0.3 eV of their top, the valence bands have maxima at Γ (one valley) and at Γ (one valley, 0.04 eV lower).", "The sums count the calculated bands' states within 1.2 eV of the band edges, with BoltzTraP2's limit on the Fermi function's argument (fd._FD_XMAX) set to 60. For the second set, our script finds the mean squared velocity at each energy in bins of 0.005 meV, on up to eight randomly shifted k-meshes.", "BoltzTraP2 interpolated the bands from 533 k-points that symmetry leaves distinct, and misses further points near the edges by about 1 meV. The crystal's lattice planes lie up to 8.9 Å apart, so each k-point near a band edge was put on a line of 16 across the zone, at right angles to those planes. As a check, the sums were repeated with lines of half as many, and with a Fourier series that is smoother from one line to the next, each time with other random shifts. That changes the given tables of Seebeck coefficients and conductivities by 4% or less, with a coefficient's size taken as at least 86 μV/K and at most 500. Any that it changes by over 5%, or doesn't give, is null, as is an axis's coefficient wherever its conductivity is. So is any mass or power factor that rests on one, or itself changes by over 10%, or whose best doping isn't settled.", "The undoped values hang on the gap, and the coefficient above all on the assumption that electrons and holes have the same relaxation time. At 600 and 900 K they hold only for a perfect crystal, since a real one's defects can outnumber so few carriers. At 300 K so few carriers cross the gap that they aren't given."]}, "run_times": {"this_property": ["r²SCAN single point, 2 runs (10 atoms): 13 s (36 k-points) and 25 s (144 k-points) on 4 vCPUs (AMD EPYC).", "r²SCAN single point with band energies, 3 runs (10 atoms, 36 k-points): from 17 s (bands at 11 k-points) to 43 s (bands at 62 k-points) on 4 vCPUs (AMD EPYC), summing to 80 s.", "r²SCAN+SOC single point with band energies, 6 runs (10 atoms, 36 k-points): from 17 s (bands at 12 k-points) to 54 s (bands at 95 k-points) on 16 vCPUs (AMD EPYC), summing to 3.2 min.", "Gaussian-process model of a hybrid's correction to the bands, 3 runs: 1 to 2 s each on 4 vCPUs (Intel Xeon), summing to 5 s.", "HSE06+SOC single point with band energies, 4 runs (10 atoms, 36 k-points, light settings): from 1.9 min to 2.3 min (both of those: bands at 9 k-points) on 32 vCPUs (AMD EPYC), summing to 8.1 min.", "r²SCAN+SOC single point with band energies, 3 runs (10 atoms, 36 k-points, bands at 110 k-points): 69 s to 1.7 min each on 16 vCPUs (Intel Xeon), summing to 4.5 min.", "BoltzTraP2, band interpolation and Boltzmann transport, 3 runs (10 atoms, 18 bands): from 28 s to 62 s (both of those: 533 irreducible k-points) on 4 vCPUs (AMD EPYC), summing to 2.4 min.", "BoltzTraP2, band interpolation and search for valleys (10 atoms, 18 bands, 209 irreducible k-points): 9 s on 4 vCPUs (AMD EPYC).", "Together these used 6.7 vCPU-hours."]}}